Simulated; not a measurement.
{"formula": "NaSr2MnH6", "space_group": "Fm-3m", "property": "refractive index and optical absorption", "method": {"name": "r²SCAN by independent particles, moved to HSE06's gap, without excitons, local fields, phonons or spin–orbit coupling", "program": "dft"}, "notes": ["The onsets share the error of HSE06's gap. In our tests on eight compounds of Cr, Fe, Co or Ni without moments, HSE06's gap was always wider than the measured one, by 0.5 to 2.3 eV, about as much as it lay above plain r²SCAN's.", "The remaining notes are on the crystal's structure and ground state.", "The gap in r²SCAN is typically 20 to 30% too narrow, by our tests."], "caution": "Some of these results are doubtful; see the notes after them.", "structure": {"cell": {"a": 7.677}, "sites": [["Na", "4a", 0, 0, 0], ["Sr", "8c", 0.25, 0.25, 0.25], ["Mn", "4b", 0.5, 0.5, 0.5], ["H", "24e", 0.2781, 0, 0]], "relaxed_in": "r²SCAN", "starting_structure": "a calculated one from the Open Quantum Materials Database"}, "values": {"refractive_index_at_long_wavelengths": 2.07, "electronic_permittivity": 4.28, "refractive_index_at_589_nm": 2.15, "abbe_number": 17, "onset_of_direct_absorption_at_1_per_μm_eV": 3.33, "onset_above_band_gap_eV": 0.27, "onset_of_direct_absorption_at_10_per_μm_eV": 3.88, "direct_absorption_at_589_nm_per_μm": 0, "efficiency_of_an_ideal_solar_cell_0.5_μm_thick_by_direct_absorption_percent": 2.2}, "ground_state": {"method": "r²SCAN", "program": "dft", "energy_above_hull_meV_per_atom": 60, "magnetic_order": "none"}, "notes_on_the_results": {"notes": ["The shift to HSE06's gap, of 1.61 eV, is probably set by d or f levels. It would then be false for the other transitions, and this spectrum far from the real one.", "Every transition is moved up by 1.61 eV, which makes the least direct gap 3.09 eV, as in HSE06. The band gap in HSE06 is 3.07 eV, and without phonons nothing is absorbed between the two.", "The transition across r²SCAN's least direct gap, at X, is forbidden or nearly so: its Kane energy 2|p|²/m is under 0.01 eV. No transition at that point up to 3.0 eV higher has a mean Kane energy of 1 eV.", "Sunlight (AM1.5G) offers 1.5 mA/cm² above the band gap of 3.07 eV, of which a film 500 nm thick on a mirror, with no reflection at its front, absorbs 0.9. With only the radiative loss of a perfect absorber with that gap, a film's efficiency would be 2.2%. That is as uncertain as the absorption near the edge.", "The shift exceeds the gap that it corrects, so the strength of the absorption near the edge is uncertain."], "on_the_method": {"known_error": "In our test on pyrite, in which so large a shift was set by d levels, this method put the edge of absorption over 1 eV too high."}}, "run_times": {"this_property": ["HSE06 single point with band energies (10 atoms, 5×5×5 k-mesh, bands at 3 k-points): 11 s on 16 vCPUs (Intel Xeon).", "r²SCAN single point with independent-particle optics (10 atoms, 5×5×5 k-mesh, 67 bands, k·p interpolation between the k-points): 20 s on 4 vCPUs (Intel Xeon).", "r²SCAN single point with independent-particle optics (10 atoms, 5×5×5 k-mesh, 1 k-point for the optics, 28 empty bands): 7 s on 4 vCPUs (Intel Xeon).", "Together these used 4.7 vCPU-minutes."]}}